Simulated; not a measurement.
{"formula": "Nb3Sb(PO4)6", "space_group": "Pc", "property": "electric field gradients and quadrupole couplings", "method": {"name": "r²SCAN", "program": "dft", "known_error": "In our tests on 74 crystals, 83 quadrupole couplings of various elements lay typically 10% from the measured ones, and within 25% four times in five, though small ones can be far off."}, "notes": ["The gradients are for atoms at rest. Vzz is the tensor's principal value of largest size. A coupling is the size of eQVzz/h, for the isotope's tabulated quadrupole moment Q (Stone, IAEA, INDC(NDS)-0833, 2021). A site's number counts its element's sites in the structure's order.", "Spin–orbit coupling is left out, which can move the gradients at and beside Sb. In our tests it moved some heavy elements' by next to nothing, and Bi's in Bi₂Se₃ by over half.", "The remaining notes are on the crystal's structure and ground state.", "The gap in r²SCAN is typically 20 to 30% too narrow, by our tests."], "caution": "Some of these results are doubtful; see the notes after them.", "structure": {"cell": {"a": 8.658, "b": 8.936, "c": 14.926, "beta": 124.31}, "sites": [["Nb", "2a", 0, 0.2256, 0], ["Nb", "2a", 0.2252, 0.2089, 0.7304], ["Nb", "2a", 0.4997, 0.2787, 0.4984], ["Sb", "2a", 0.7313, 0.2773, 0.2354], ["P", "2a", 0.1272, 0.118, 0.4804], ["P", "2a", 0.3326, 0.363, 0.9717], ["P", "2a", 0.3773, 0.1402, 0.2588], ["P", "2a", 0.6195, 0.3426, 0.7623], ["P", "2a", 0.8225, 0.0017, 0.6031], ["P", "2a", 0.9066, 0.4877, 0.6142], ["O", "2a", -0.0212, 0.1182, 0.666], ["O", "2a", 0.0838, 0.3929, 0.6547], ["O", "2a", 0.1004, 0.0541, 0.9642], ["O", "2a", 0.1768, 0.3549, 0.9922], ["O", "2a", 0.2157, 0.1467, 0.6018], ["O", "2a", 0.1949, 0.1987, 0.1566], ["O", "2a", 0.2559, 0.282, 0.8628], ["O", "2a", 0.2751, 0.1656, 0.4587], ["O", "2a", 0.362, 0.4702, 0.4588], ["O", "2a", 0.3337, 0.0093, 0.7923], ["O", "2a", 0.4313, 0.2536, 0.3507], ["O", "2a", 0.47, 0.2852, 0.78], ["O", "2a", 0.512, 0.2908, 0.0597], ["O", "2a", 0.5302, 0.1232, 0.2404], ["O", "2a", 0.5652, 0.2941, 0.6489], ["O", "2a", 0.6374, 0.0882, 0.5367], ["O", "2a", 0.6343, 0.4921, 0.2774], ["O", "2a", 0.7313, 0.3872, 0.5439], ["O", "2a", 0.8023, 0.2578, 0.8469], ["O", "2a", 0.8299, 0.1011, 0.1849], ["O", "2a", 0.8483, 0.0819, 0.0218], ["O", "2a", 0.9101, 0.4419, 0.2063], ["O", "2a", 0.9016, 0.3942, 0.0362], ["O", "2a", 0.9475, 0.2012, 0.4116]], "relaxed_in": "r²SCAN", "starting_structure": "a calculated one from the Materials Project"}, "values": {"sites": {"Nb1": {"Vzz_1e21_V_per_m2": -2.72, "asymmetry": 0.95, "isotope": "93Nb", "quadrupole_coupling_size_MHz": 21.0, "highest_NQR_line_MHz": 3.23}, "Nb2": {"Vzz_1e21_V_per_m2": 5.46, "asymmetry": 0.35, "isotope": "93Nb", "quadrupole_coupling_size_MHz": 42.2, "highest_NQR_line_MHz": 6.97}, "Nb3": {"Vzz_1e21_V_per_m2": -1.95, "asymmetry": 0.79, "isotope": "93Nb", "quadrupole_coupling_size_MHz": 15.1, "highest_NQR_line_MHz": 2.38}, "Sb": {"Vzz_1e21_V_per_m2": -3.56, "asymmetry": 0.53, "Vzz_axis": "at 19° to its shortest bond (to O)", "isotope": "121Sb", "quadrupole_coupling_size_MHz": 46.7, "highest_NQR_line_MHz": 13.3}, "P1": {"Vzz_1e21_V_per_m2": -3.45, "asymmetry": 0.3}, "P2": {"Vzz_1e21_V_per_m2": -2.48, "asymmetry": 0.34}, "P3": {"Vzz_1e21_V_per_m2": -2.9, "asymmetry": 0.08}, "P4": {"Vzz_1e21_V_per_m2": -3.62, "asymmetry": 0.17}, "P5": {"Vzz_1e21_V_per_m2": -2.12, "asymmetry": 0.44}, "P6": {"Vzz_1e21_V_per_m2": -3.42, "asymmetry": 0.05}, "O1": {"Vzz_1e21_V_per_m2": 9.43, "asymmetry": 0.22, "isotope": "17O", "quadrupole_coupling_size_MHz": 5.84, "highest_NQR_line_MHz": 1.73}, "O2": {"Vzz_1e21_V_per_m2": 9.73, "asymmetry": 0.15, "isotope": "17O", "quadrupole_coupling_size_MHz": 6.02, "highest_NQR_line_MHz": 1.8}, "O3": {"Vzz_1e21_V_per_m2": 9.23, "asymmetry": 0.12, "isotope": "17O", "quadrupole_coupling_size_MHz": 5.72, "highest_NQR_line_MHz": 1.71}, "O4": {"Vzz_1e21_V_per_m2": 9.54, "asymmetry": 0.13, "isotope": "17O", "quadrupole_coupling_size_MHz": 5.9, "highest_NQR_line_MHz": 1.77}, "O5": {"Vzz_1e21_V_per_m2": 9.69, "asymmetry": 0.13, "isotope": "17O", "quadrupole_coupling_size_MHz": 6.0, "highest_NQR_line_MHz": 1.79}, "O6": {"Vzz_1e21_V_per_m2": 9.9, "asymmetry": 0.09, "isotope": "17O", "quadrupole_coupling_size_MHz": 6.13, "highest_NQR_line_MHz": 1.83}, "O7": {"Vzz_1e21_V_per_m2": 9.52, "asymmetry": 0.07, "isotope": "17O", "quadrupole_coupling_size_MHz": 5.89, "highest_NQR_line_MHz": 1.77}, "O8": {"Vzz_1e21_V_per_m2": 9.5, "asymmetry": 0.07, "isotope": "17O", "quadrupole_coupling_size_MHz": 5.88, "highest_NQR_line_MHz": 1.76}, "O9": {"Vzz_1e21_V_per_m2": 9.67, "asymmetry": 0.08, "isotope": "17O", "quadrupole_coupling_size_MHz": 5.98, "highest_NQR_line_MHz": 1.79}, "O10": {"Vzz_1e21_V_per_m2": 9.64, "asymmetry": 0.2, "isotope": "17O", "quadrupole_coupling_size_MHz": 5.97, "highest_NQR_line_MHz": 1.78}, "O11": {"Vzz_1e21_V_per_m2": 9.32, "asymmetry": 0.06, "isotope": "17O", "quadrupole_coupling_size_MHz": 5.77, "highest_NQR_line_MHz": 1.73}, "O12": {"Vzz_1e21_V_per_m2": 9.07, "asymmetry": 0.14, "isotope": "17O", "quadrupole_coupling_size_MHz": 5.62, "highest_NQR_line_MHz": 1.68}, "O13": {"Vzz_1e21_V_per_m2": 10.1, "asymmetry": 0.2, "isotope": "17O", "quadrupole_coupling_size_MHz": 6.25, "highest_NQR_line_MHz": 1.86}, "O14": {"Vzz_1e21_V_per_m2": 9.61, "asymmetry": 0.34, "isotope": "17O", "quadrupole_coupling_size_MHz": 5.95, "highest_NQR_line_MHz": 1.75}, "O15": {"Vzz_1e21_V_per_m2": 10.0, "asymmetry": 0.04, "isotope": "17O", "quadrupole_coupling_size_MHz": 6.19, "highest_NQR_line_MHz": 1.86}, "O16": {"Vzz_1e21_V_per_m2": 9.63, "asymmetry": 0.05, "isotope": "17O", "quadrupole_coupling_size_MHz": 5.96, "highest_NQR_line_MHz": 1.79}, "O17": {"Vzz_1e21_V_per_m2": 8.78, "asymmetry": 0.04, "isotope": "17O", "quadrupole_coupling_size_MHz": 5.43, "highest_NQR_line_MHz": 1.63}, "O18": {"Vzz_1e21_V_per_m2": 9.71, "asymmetry": 0.02, "isotope": "17O", "quadrupole_coupling_size_MHz": 6.01, "highest_NQR_line_MHz": 1.8}, "O19": {"Vzz_1e21_V_per_m2": 9.27, "asymmetry": 0.05, "isotope": "17O", "quadrupole_coupling_size_MHz": 5.74, "highest_NQR_line_MHz": 1.72}, "O20": {"Vzz_1e21_V_per_m2": 10.9, "asymmetry": 0.06, "isotope": "17O", "quadrupole_coupling_size_MHz": 6.76, "highest_NQR_line_MHz": 2.03}, "O21": {"Vzz_1e21_V_per_m2": 9.76, "asymmetry": 0.1, "isotope": "17O", "quadrupole_coupling_size_MHz": 6.04, "highest_NQR_line_MHz": 1.81}, "O22": {"Vzz_1e21_V_per_m2": 9.07, "asymmetry": 0.22, "isotope": "17O", "quadrupole_coupling_size_MHz": 5.61, "highest_NQR_line_MHz": 1.67}, "O23": {"Vzz_1e21_V_per_m2": 9.37, "asymmetry": 0.04, "isotope": "17O", "quadrupole_coupling_size_MHz": 5.8, "highest_NQR_line_MHz": 1.74}, "O24": {"Vzz_1e21_V_per_m2": 8.91, "asymmetry": 0.21, "isotope": "17O", "quadrupole_coupling_size_MHz": 5.52, "highest_NQR_line_MHz": 1.64}}}, "ground_state": {"method": "r²SCAN", "program": "dft", "energy_above_hull_meV_per_atom": 0, "magnetic_order": "none"}, "notes_on_the_results": {"notes": ["By Löwdin's projections, Sb's p orbital along the axis of Vzz holds 0.48 electrons, and the two across it 0.47 each on average. These counts move charge from anions to cations, so they compare only between sites with like neighbours, and to about 0.03 electron. In our tests an imbalance of under 0.2 electron followed the gradient poorly.", "Where the asymmetry is near 1, Vzz's sign and axis say little.", "The remaining notes are on the crystal's structure and ground state.", "The crystal's relaxation moved far from the starting structure."]}, "run_times": {"this_property": ["r²SCAN single point with electric field gradients (68 atoms, 48 k-points): 45 s on 16 vCPUs (AMD EPYC).", "r²SCAN single point (68 atoms, 48 k-points): 1.9 min on 16 vCPUs (Intel Xeon).", "Together these used 43 vCPU-minutes."]}}